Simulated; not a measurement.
{"material": "Si₀.₅₃₁₂₅Ge₀.₃₇₅Sn₀.₀₉₃₇₅/Ge on Ge(110)", "family": "junctions of silicon, germanium and tin", "design": {"substrate": "Ge", "face": "110", "first": "Si0.53125Ge0.375Sn0.09375", "second": "Ge"}, "junction": "Si₀.₅₃₁₂₅Ge₀.₃₇₅Sn₀.₀₉₃₇₅/Ge on Ge(110)", "substrate": "Ge", "face": "110", "method": "VASP. Each layer is strained to the substrate's lattice and relaxed in r²SCAN+rVV10. Its band edges are HSE06's, plus the shift that spin–orbit coupling gives the valence edge in r²SCAN. A superlattice of the two, relaxed in r²SCAN, lines them up. An alloy's conduction edge is the centre of its lowest unfolded valley. Its valence edge comes from the centre of its cell's three top levels, split again by the standard three-band formula, with its parents' calculated splitting under this strain and the cell's own strength of spin–orbit coupling.", "check_against_measurements": {"summary": "Against 19 measured junctions on (001), the barrier for holes missed by 0.10 eV on average, which passed narrowly. Most were measured by only one laboratory each, 17 have pure silicon as one side, and only three differ in tin, by up to 10%. The four barriers for electrons all join silicon to alloys with at most 35% germanium, so those in germanium-rich or tin alloys are unchecked, as are junctions of germanium with its tin alloys, the (110) face and the gaps.", "properties": {"barrier for holes": {"bar": "met", "least_change_taken_as_resolved": "0.2 eV"}, "barrier for electrons": {"bar": "missed, with only four measured junctions against the six needed, though those were 0.05 eV off on average", "least_change_taken_as_resolved": "0.2 eV"}}}, "limits": "The atoms are at rest and the interfaces abrupt. Each layer is taken as coherent and uniform, whether or not it could be grown so. This method's gaps are mostly too small, by up to about 0.3 eV in cubic III–V compounds, 0.5 in cubic II–VI ones and 0.9 in ZnO, so it can close a narrow gap that is really open. Against the centre of the top levels in cells of 256 atoms, in r²SCAN without spin–orbit coupling, an alloy's valence edge was mostly within 0.04 eV, but up to 0.12 too low in alloys of very unlike anions, whose highest, partly localised level lay up to 0.18 above it. The small cell also mixes the valleys, so the conduction edge can lie 0.3 eV above the cell's lowest level, and is then uncertain by about 0.1.", "definition": "A barrier is the step in energy that a carrier meets in passing from the first layer into the second, as the mean of the superlattice's two interfaces. For electrons it is the second layer's conduction edge less the first's, and for holes the first layer's valence edge less the second's.", "barriers_eV": {"HSE06": {"electrons": 0.156, "holes": -0.235}, "HSE06 with spin–orbit coupling": {"electrons": 0.156, "holes": -0.275}}, "alignment_as_calculated": "of type II, with electrons in the first layer and holes in the second, whose edges lie 0.56 eV apart, though its smaller barrier is near enough to zero for the method's error to change the type", "first_layer": {"material": "Si0.53125Ge0.375Sn0.09375", "cell": "one special quasirandom structure of 32 atoms", "unstrained_a_by_Vegards_law_A": 5.617, "mean_strain_in_plane_percent": 0.59, "strain_along_growth_axis_percent": -0.49, "mean_tensile_stress_in_plane_GPa": 1.3, "mean_bond_lengths_A": {"Ge–Ge": 2.462, "Ge–Sn": 2.587, "Si–Ge": 2.421, "Si–Si": 2.376, "Si–Sn": 2.537, "Sn–Sn": 2.712}, "band_gap_eV": {"HSE06": 0.891, "HSE06 with spin–orbit coupling": 0.835}, "HSE06_valleys_above_conduction_edge_eV": {"Δ": [0.06, 0.05, 0.0], "X": [0.15, 0.15, 0.05], "L": [0.29, 0.29, 0.35, 0.4], "Γ": [1.15]}, "splitting_of_top_two_valence_bands_from_its_parents_under_this_strain_eV": 0.052, "small_cells_own_highest_level_above_the_valence_edge_eV": 0.058, "structure_before_relaxing": {"cell_A": [[7.99, 0.0, 0.0], [0.0, 11.3, 0.0], [0.0, 0.0, 7.916]], "symbols": ["Si", "Si", "Si", "Ge", "Ge", "Si", "Si", "Ge", "Ge", "Si", "Si", "Ge", "Sn", "Ge", "Ge", "Si", "Si", "Si", "Si", "Sn", "Si", "Ge", "Sn", "Si", "Si", "Si", "Ge", "Si", "Ge", "Ge", "Ge", "Si"], "positions_A": [[0.0, 0.0, 0.989], [0.0, 1.412, 2.968], [1.998, 2.825, 2.968], [1.998, 4.238, 0.989], [0.0, 0.0, 4.947], [0.0, 1.412, 6.926], [1.998, 2.825, 6.926], [1.998, 4.238, 4.947], [0.0, 5.65, 0.989], [0.0, 7.062, 2.968], [1.998, 8.475, 2.968], [1.998, 9.888, 0.989], [0.0, 5.65, 4.947], [0.0, 7.062, 6.926], [1.998, 8.475, 6.926], [1.998, 9.888, 4.947], [3.995, 0.0, 0.989], [3.995, 1.412, 2.968], [5.993, 2.825, 2.968], [5.993, 4.238, 0.989], [3.995, 0.0, 4.947], [3.995, 1.412, 6.926], [5.993, 2.825, 6.926], [5.993, 4.238, 4.947], [3.995, 5.65, 0.989], [3.995, 7.062, 2.968], [5.993, 8.475, 2.968], [5.993, 9.888, 0.989], [3.995, 5.65, 4.947], [3.995, 7.062, 6.926], [5.993, 8.475, 6.926], [5.993, 9.888, 4.947]]}, "structure_after_relaxing": {"cell_A": [[7.99, 0.0, 0.0], [0.0, 11.3, 0.0], [0.0, 0.0, 7.905]], "symbols": ["Si", "Si", "Si", "Ge", "Ge", "Si", "Si", "Ge", "Ge", "Si", "Si", "Ge", "Sn", "Ge", "Ge", "Si", "Si", "Si", "Si", "Sn", "Si", "Ge", "Sn", "Si", "Si", "Si", "Ge", "Si", "Ge", "Ge", "Ge", "Si"], "positions_A": [[-0.001, 0.006, 1.016], [0.007, 1.405, 2.959], [2.017, 2.733, 2.947], [2.029, 4.211, 1.003], [0.04, -0.04, 4.918], [0.124, 1.307, 6.933], [2.0, 2.751, 6.942], [2.073, 4.088, 4.936], [0.124, 5.778, 1.04], [0.053, 7.23, 2.91], [2.014, 8.51, 2.992], [2.014, 9.924, 1.05], [-0.009, 5.641, 4.891], [0.01, 7.184, 6.972], [2.022, 8.561, 6.892], [2.03, 9.885, 4.887], [4.004, -0.02, 1.039], [3.984, 1.358, 2.966], [5.968, 2.682, 3.036], [5.977, 4.337, 1.111], [3.965, -0.058, 4.892], [3.875, 1.256, 6.919], [5.996, 2.721, 6.837], [5.894, 4.192, 4.799], [3.88, 5.758, 1.028], [3.932, 7.118, 2.951], [5.972, 8.515, 2.943], [5.983, 9.971, 1.002], [3.987, 5.636, 4.882], [3.982, 7.073, 6.918], [5.967, 8.564, 6.939], [5.968, 9.923, 4.929]]}}, "second_layer": {"material": "Ge", "cell": "four atoms", "unstrained_a_by_Vegards_law_A": 5.65, "mean_strain_in_plane_percent": 0.0, "strain_along_growth_axis_percent": -0.0, "mean_tensile_stress_in_plane_GPa": -0.1, "mean_bond_lengths_A": {"Ge–Ge": 2.447}, "band_gap_eV": {"HSE06": 0.812, "HSE06 with spin–orbit coupling": 0.716}, "HSE06_valleys_above_conduction_edge_eV": {"L": [-0.0, -0.0, 0.0, 0.0], "Γ": [0.09], "Δ": [0.24, 0.24, 0.24], "X": [0.44, 0.44, 0.44]}, "r2SCAN_splitting_of_top_two_valence_bands_eV": 0.0, "structure_before_relaxing": {"cell_A": [[3.995, 0.0, 0.0], [0.0, 5.65, 0.0], [0.0, 0.0, 3.995]], "symbols": ["Ge", "Ge", "Ge", "Ge"], "positions_A": [[0.0, 0.0, 0.999], [0.0, 1.412, 2.996], [1.998, 2.825, 2.996], [1.998, 4.238, 0.999]]}, "structure_after_relaxing": {"cell_A": [[3.995, 0.0, 0.0], [0.0, 5.65, 0.0], [0.0, 0.0, 3.995]], "symbols": ["Ge", "Ge", "Ge", "Ge"], "positions_A": [[0.0, 0.0, 0.999], [0.0, 1.412, 2.996], [1.998, 2.825, 2.996], [1.998, 4.238, 0.999]]}}, "superlattice_before_relaxing": {"cell_A": [[7.99, 0.0, 0.0], [0.0, 11.3, 0.0], [0.0, 0.0, 31.79]], "symbols": ["Si", "Si", "Si", "Ge", "Ge", "Si", "Si", "Ge", "Ge", "Si", "Si", "Ge", "Sn", "Ge", "Ge", "Si", "Si", "Si", "Si", "Sn", "Si", "Ge", "Sn", "Si", "Si", "Si", "Ge", "Si", "Ge", "Ge", "Ge", "Si", "Si", "Si", "Si", "Ge", "Ge", "Si", "Si", "Ge", "Ge", "Si", "Si", "Ge", "Sn", "Ge", "Ge", "Si", "Si", "Si", "Si", "Sn", "Si", "Ge", "Sn", "Si", "Si", "Si", "Ge", "Si", "Ge", "Ge", "Ge", "Si", "Ge", "Ge", "Ge", "Ge", "Ge", "Ge", "Ge", "Ge", "Ge", "Ge", "Ge", "Ge", "Ge", "Ge", "Ge", "Ge", "Ge", "Ge", "Ge", "Ge", "Ge", "Ge", "Ge", "Ge", "Ge", "Ge", "Ge", "Ge", "Ge", "Ge", "Ge", "Ge", "Ge", "Ge", "Ge", "Ge", "Ge", "Ge", "Ge", "Ge", "Ge", "Ge", "Ge", "Ge", "Ge", "Ge", "Ge", "Ge", "Ge", "Ge", "Ge", "Ge", "Ge", "Ge", "Ge", "Ge", "Ge", "Ge", "Ge", "Ge", "Ge", "Ge", "Ge", "Ge"], "positions_A": [[7.989, 0.006, 1.016], [0.007, 1.405, 2.959], [2.017, 2.733, 2.947], [2.029, 4.211, 1.003], [0.04, 11.26, 4.918], [0.124, 1.307, 6.933], [2.0, 2.751, 6.942], [2.073, 4.088, 4.936], [0.124, 5.778, 1.04], [0.053, 7.23, 2.91], [2.014, 8.51, 2.992], [2.014, 9.924, 1.05], [7.981, 5.641, 4.891], [0.01, 7.184, 6.972], [2.022, 8.561, 6.892], [2.03, 9.885, 4.887], [4.004, 11.28, 1.039], [3.984, 1.358, 2.966], [5.968, 2.682, 3.036], [5.977, 4.337, 1.111], [3.965, 11.242, 4.892], [3.875, 1.256, 6.919], [5.996, 2.721, 6.837], [5.894, 4.192, 4.799], [3.88, 5.758, 1.028], [3.932, 7.118, 2.951], [5.972, 8.515, 2.943], [5.983, 9.971, 1.002], [3.987, 5.636, 4.882], [3.982, 7.073, 6.918], [5.967, 8.564, 6.939], [5.968, 9.923, 4.929], [7.989, 0.006, 8.921], [0.007, 1.405, 10.863], [2.017, 2.733, 10.852], [2.029, 4.211, 8.908], [0.04, 11.26, 12.823], [0.124, 1.307, 14.837], [2.0, 2.751, 14.847], [2.073, 4.088, 12.84], [0.124, 5.778, 8.944], [0.053, 7.23, 10.815], [2.014, 8.51, 10.896], [2.014, 9.924, 8.954], [7.981, 5.641, 12.796], [0.01, 7.184, 14.876], [2.022, 8.561, 14.797], [2.03, 9.885, 12.791], [4.004, 11.28, 8.943], [3.984, 1.358, 10.871], [5.968, 2.682, 10.94], [5.977, 4.337, 9.015], [3.965, 11.242, 12.796], [3.875, 1.256, 14.824], [5.996, 2.721, 14.742], [5.894, 4.192, 12.703], [3.88, 5.758, 8.933], [3.932, 7.118, 10.856], [5.972, 8.515, 10.847], [5.983, 9.971, 8.907], [3.987, 5.636, 12.786], [3.982, 7.073, 14.822], [5.967, 8.564, 14.843], [5.968, 9.923, 12.834], [7.99, 0.0, 16.808], [7.99, 1.412, 18.806], [1.998, 2.825, 18.806], [1.998, 4.238, 16.808], [7.99, 0.0, 20.803], [7.99, 1.412, 22.801], [1.998, 2.825, 22.801], [1.998, 4.238, 20.803], [7.99, 0.0, 24.798], [7.99, 1.412, 26.796], [1.998, 2.825, 26.796], [1.998, 4.238, 24.798], [7.99, 0.0, 28.794], [7.99, 1.412, 30.791], [1.998, 2.825, 30.791], [1.998, 4.238, 28.794], [7.99, 5.65, 16.808], [7.99, 7.062, 18.806], [1.998, 8.475, 18.806], [1.998, 9.888, 16.808], [7.99, 5.65, 20.803], [7.99, 7.062, 22.801], [1.998, 8.475, 22.801], [1.998, 9.888, 20.803], [7.99, 5.65, 24.798], [7.99, 7.062, 26.796], [1.998, 8.475, 26.796], [1.998, 9.888, 24.798], [7.99, 5.65, 28.794], [7.99, 7.062, 30.791], [1.998, 8.475, 30.791], [1.998, 9.888, 28.794], [3.995, 0.0, 16.808], [3.995, 1.412, 18.806], [5.993, 2.825, 18.806], [5.993, 4.238, 16.808], [3.995, 0.0, 20.803], [3.995, 1.412, 22.801], [5.993, 2.825, 22.801], [5.993, 4.238, 20.803], [3.995, 0.0, 24.798], [3.995, 1.412, 26.796], [5.993, 2.825, 26.796], [5.993, 4.238, 24.798], [3.995, 0.0, 28.794], [3.995, 1.412, 30.791], [5.993, 2.825, 30.791], [5.993, 4.238, 28.794], [3.995, 5.65, 16.808], [3.995, 7.062, 18.806], [5.993, 8.475, 18.806], [5.993, 9.888, 16.808], [3.995, 5.65, 20.803], [3.995, 7.062, 22.801], [5.993, 8.475, 22.801], [5.993, 9.888, 20.803], [3.995, 5.65, 24.798], [3.995, 7.062, 26.796], [5.993, 8.475, 26.796], [5.993, 9.888, 24.798], [3.995, 5.65, 28.794], [3.995, 7.062, 30.791], [5.993, 8.475, 30.791], [5.993, 9.888, 28.794]]}, "superlattice_after_relaxing": {"cell_A": [[7.99, 0.0, 0.0], [0.0, 11.3, 0.0], [0.0, 0.0, 31.79]], "symbols": ["Si", "Si", "Si", "Ge", "Ge", "Si", "Si", "Ge", "Ge", "Si", "Si", "Ge", "Sn", "Ge", "Ge", "Si", "Si", "Si", "Si", "Sn", "Si", "Ge", "Sn", "Si", "Si", "Si", "Ge", "Si", "Ge", "Ge", "Ge", "Si", "Si", "Si", "Si", "Ge", "Ge", "Si", "Si", "Ge", "Ge", "Si", "Si", "Ge", "Sn", "Ge", "Ge", "Si", "Si", "Si", "Si", "Sn", "Si", "Ge", "Sn", "Si", "Si", "Si", "Ge", "Si", "Ge", "Ge", "Ge", "Si", "Ge", "Ge", "Ge", "Ge", "Ge", "Ge", "Ge", "Ge", "Ge", "Ge", "Ge", "Ge", "Ge", "Ge", "Ge", "Ge", "Ge", "Ge", "Ge", "Ge", "Ge", "Ge", "Ge", "Ge", "Ge", "Ge", "Ge", "Ge", "Ge", "Ge", "Ge", "Ge", "Ge", "Ge", "Ge", "Ge", "Ge", "Ge", "Ge", "Ge", "Ge", "Ge", "Ge", "Ge", "Ge", "Ge", "Ge", "Ge", "Ge", "Ge", "Ge", "Ge", "Ge", "Ge", "Ge", "Ge", "Ge", "Ge", "Ge", "Ge", "Ge", "Ge", "Ge", "Ge"], "positions_A": [[7.961, 0.01, 1.053], [0.003, 1.405, 2.978], [2.019, 2.724, 2.963], [2.028, 4.25, 1.07], [0.04, 11.254, 4.923], [0.125, 1.307, 6.925], [1.999, 2.749, 6.937], [2.072, 4.087, 4.937], [0.094, 5.75, 1.01], [0.043, 7.236, 2.866], [2.016, 8.518, 2.963], [2.005, 9.959, 1.027], [7.983, 5.645, 4.854], [0.007, 7.169, 6.953], [2.019, 8.549, 6.88], [2.026, 9.873, 4.876], [4.022, 11.31, 1.018], [3.983, 1.345, 2.971], [5.962, 2.672, 3.007], [5.966, 4.263, 1.014], [3.961, 11.232, 4.891], [3.876, 1.259, 6.906], [5.999, 2.727, 6.815], [5.893, 4.198, 4.763], [3.898, 5.75, 1.048], [3.941, 7.12, 2.955], [5.966, 8.519, 2.956], [5.983, 9.962, 1.018], [3.984, 5.635, 4.875], [3.982, 7.065, 6.909], [5.967, 8.555, 6.93], [5.967, 9.922, 4.934], [7.986, 0.0, 8.902], [0.009, 1.392, 10.839], [2.018, 2.716, 10.828], [2.028, 4.203, 8.898], [0.034, 11.253, 12.792], [0.114, 1.335, 14.773], [1.999, 2.739, 14.794], [2.076, 4.08, 12.799], [0.121, 5.766, 8.934], [0.054, 7.226, 10.802], [2.015, 8.511, 10.883], [2.013, 9.921, 8.938], [7.984, 5.627, 12.778], [-0.006, 7.133, 14.887], [2.022, 8.497, 14.781], [2.026, 9.869, 12.793], [4.006, 11.275, 8.924], [3.983, 1.342, 10.854], [5.969, 2.663, 10.956], [5.972, 4.322, 9.021], [3.967, 11.232, 12.779], [3.887, 1.279, 14.78], [5.996, 2.778, 14.825], [5.894, 4.184, 12.72], [3.878, 5.749, 8.919], [3.932, 7.117, 10.829], [5.972, 8.509, 10.82], [5.983, 9.966, 8.887], [3.988, 5.62, 12.737], [4.004, 7.038, 14.765], [5.971, 8.519, 14.768], [5.969, 9.917, 12.798], [8.019, -0.004, 16.77], [7.995, 1.413, 18.784], [1.995, 2.837, 18.79], [1.996, 4.194, 16.742], [7.99, 0.008, 20.796], [7.991, 1.413, 22.807], [2.0, 2.828, 22.806], [1.998, 4.241, 20.803], [7.993, 0.008, 24.817], [7.988, 1.425, 26.821], [1.998, 2.84, 26.821], [1.998, 4.243, 24.81], [7.996, 0.003, 28.82], [8.002, 1.38, 30.85], [2.0, 2.835, 30.842], [1.997, 4.247, 28.833], [8.014, 5.674, 16.844], [8.004, 7.056, 18.847], [1.994, 8.471, 18.833], [2.006, 9.854, 16.828], [7.99, 5.65, 20.837], [7.994, 7.075, 22.819], [2.0, 8.489, 22.809], [2.001, 9.902, 20.811], [7.992, 5.659, 24.81], [7.99, 7.065, 26.808], [1.999, 8.473, 26.807], [2.0, 9.892, 24.813], [7.988, 5.666, 28.81], [8.005, 7.109, 30.786], [1.996, 8.537, 30.805], [2.001, 9.9, 28.787], [3.977, -0.027, 16.835], [3.996, 1.429, 18.804], [6.0, 2.837, 18.845], [5.997, 4.304, 16.908], [3.999, 0.012, 20.804], [3.997, 1.413, 22.813], [5.993, 2.824, 22.82], [5.995, 4.236, 20.838], [3.994, 0.008, 24.818], [3.998, 1.427, 26.816], [5.993, 2.843, 26.782], [5.994, 4.248, 24.796], [3.99, 0.006, 28.81], [3.986, 1.386, 30.831], [5.994, 2.767, 30.704], [5.994, 4.241, 28.773], [3.975, 5.659, 16.798], [3.986, 7.065, 18.805], [6.001, 8.471, 18.791], [5.993, 9.9, 16.793], [3.999, 5.653, 20.809], [3.995, 7.071, 22.81], [5.993, 8.486, 22.809], [5.993, 9.889, 20.797], [3.996, 5.659, 24.814], [3.996, 7.063, 26.825], [5.993, 8.481, 26.823], [5.992, 9.894, 24.818], [3.997, 5.667, 28.843], [3.974, 7.095, 30.852], [5.989, 8.52, 30.869], [5.99, 9.891, 28.829]]}, "run_times": ["r²SCAN+rVV10 relaxation of a strained layer in VASP, 2 runs (4 to 32 atoms): 65 to 1,799 s each on 16 vCPUs (AMD EPYC, Intel Xeon).", "r²SCAN and HSE06 levels of a strained layer in VASP, 2 runs (4 to 32 atoms): 246 to 1,930 s each on 16 vCPUs (Intel Xeon).", "r²SCAN levels of a strained layer, without and with spin–orbit coupling, in VASP, 2 runs (4 to 32 atoms): 62 to 927 s each on 16 vCPUs (Intel Xeon).", "r²SCAN relaxation of the superlattice in VASP (128 atoms): 3,419 s on 60 vCPUs (AMD EPYC)."]}